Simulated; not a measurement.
{"subject": "Diffusion of As in place of Si, with one Si vacancy, along the coincidence interface of Si-terminated NiSi2(111) with O-terminated α-quartz SiO2(0001)", "series": ["Vacancies, alone or with a guest, diffusing along the coincidence interface of Si-terminated NiSi2(111) with O-terminated α-quartz SiO2(0001), in which the moving element changes", "Diffusion of As in place of Si, with one Si vacancy, along interfaces of NiSi2 (fluorite), in which the liner or cap changes"], "method": "Plane-wave PAW r²SCAN, at a cutoff of 540 eV, with no spin–orbit coupling, zero-point energy, tunnelling or entropy. The periodic cell has 179 sites and one defect, 10.1 Å from its images. Its size is fixed, as are the atoms at its second interface, 16.6 Å away through the NiSi2 and 10.9 Å on the other side. The perfect crystal's cell has 96 sites, and meshes that are about as dense. A learned potential proposed the defect's forms and the hops between them, some of several atoms at once, from 4.5 Å into the NiSi2, where heights are negative, to 1.0 Å beyond the interface. Any Si site of the SiO2 in that zone counted as the wire's do. The guest wasn't tried on the other sites of the SiO2 or inside that, where it may lie lower. An optimiser of ours then relaxed on r²SCAN's forces the forms that might be lowest, and the forms and saddles of the lowest routes, aiming at 0.03 eV/Å, on 4 k-points and with a Gaussian smearing of 0.25 eV. Those runs had no spin. It passed by those of the host's hops that the potential, corrected by the case's DFT results, put about 0.3 eV or more under their route's top. Hops in which atoms pass from site to site in a ring round the cell, or that take an antisite about half its width from the rest of the defect, were left out. Each relaxed hop was traced from end to end, in steps that move no atom by more than about 1 Å, so a short one may have no points but its ends and its top. No frequencies were calculated. Each energy is a single point on 24 k-points, with a search for lower electronic states, extrapolated from a smearing of 0.15 eV. There the program solves a few k-points and interpolates to the rest, and the search's trials take a coarser mesh. The other methods are such single points on r²SCAN's deciding structures, on 24 k-points, scaled to their own volume of NiSi2: PBEsol (510 eV, lengths × 1.0007) and RPBE (510 eV, lengths × 1.0174). Lengths, charges and moments are r²SCAN's. A route is a chain of hops that carries As on without end, at least partly along the named direction, and its migration barrier is its highest point over that defect's lowest form. A guest and its vacancy or extra atom travel together, within about half the cell's width, so routes on which they part are left out. Of the host's atoms only Si was sent from site to site, so forms and routes with antisites weren't sought, though any that turned up count. They could raise or lower the barrier. Each migration barrier counts from the lowest state in its own cell, so where the interface binds the mover it can have a higher one than the crystal and still carry more.", "known_errors": "In random cases without a gap, a second search, twice as hard and on another potential, changed the easiest direction's value by 0.03 eV on average (2% of the mean value), and by over 0.1 eV in 4 of 32, and the other direction's by 0.02 eV on average (1% of the mean value), and by over 0.1 eV in 3 of 32. In tests, mostly of metals' grain boundaries, a new search in a cell of about twice the area changed the easiest direction's value by 0.15 eV on average (8% of the mean value), and by over 0.1 eV in 7 of 12, and the other direction's by 0.13 eV on average (6% of the mean value), and by over 0.1 eV in 3 of 11. One ordered boundary or interface at 0 K isn't a real one, which is more disordered and has many routes. ", "lab_check": "This sort missed its lab check, of activation energies along wires' interfaces. Differences between liners or caps were off by 0.39 eV, or 128% of their measured size. Real liners and caps are often amorphous, and ours are crystals.", "clean_interface": {"method": "r²SCAN", "surface_cells_of_wire_and_partner": [7, 4], "angle_between_their_shortest_lattice_vectors_deg": 19.1, "wire_strain_percent": 0, "partner_principal_strains_percent": [2.4, 2.4], "wire_thickness_A": 16.6, "partner_thickness_A": 10.9, "wire_atoms_in_a_full_layer": 21, "wire_atoms_added_at_the_interface": 6, "wires_outer_layers": [{"atoms": 27, "spacing_from_the_partners_first_layer_A": 3.17}], "pairs_across_the_interface": {"Ni-O": {"shortest_A": 3.16}, "Ni-Si": {"shortest_A": 3.82}, "Si-O": {"shortest_A": 1.61, "within_2.12_A": {"pairs_per_nm2": 9.1, "mean_A": 1.64}}, "Si-Si": {"shortest_A": 3.04}}, "a_layer_of_the_wire": "It has 3 planes, over which its values are means. The outermost plane is 1.77 Å from the partner's first layer.", "work_of_separation_J_m2": 5.64, "parted_face": "The faces keep the interface's own arrangement or number of atoms, so they aren't both perfect.", "work_of_adhesion_against_a_perfect_face_J_m2": 4.92, "work_of_parting_one_layer_within_the_wire_J_m2": 2.64, "bonds_that_the_partners_bare_face_formed_A": {"O-O": [1.61, 1.61, 1.61, 1.62]}, "partner": "Every layer of it has distorted, by 0.22 to 0.83 Å.", "found_by": "learned potentials' searches over translations and the number of the wire's formula units, with the lowest forms relaxed in r²SCAN. The orientation and termination were chosen, and the interface was kept sharp.", "antisites": "The clean interface already has Ni on a site of the crystal's Si (4.9 Å from the plane). Sites here are named by their atoms in the clean cell. So a guest or vacancy in such an atom's place is really on the other sublattice, and its binding includes that antisite's removal, while the other element in its place restores the crystal's order."}, "doubts": ["Some of these results are doubtful; see the notes after them."], "in_the_perfect_crystal": [{"defect": "As in place of Si, with one Si vacancy", "searched": {"PET-MAD": {"starts": 97, "forms": 5, "paths": 5}, "r²SCAN": {"forms": 2, "paths": 2}}, "forms": [{"form": "A", "As": {"neighbours_A": {"Ni": [2.37, 2.37, 2.45, 2.45], "Si": [2.75, 2.75, 2.75, 2.75, 2.91]}, "next_atom_beyond_those_A": 3.64, "Voronoi_volume_A3": 16.6, "from_the_nearest_Si_site_A": 0.17, "Bader_charge_e": -0.14}, "emptiest_Si_site_before_it_was_emptied": {"neighbours_A": {"Ni": [2.33, 2.33, 2.33, 2.33], "Si": [2.69, 2.69, 2.69, 2.69, 2.69, 2.69]}, "next_atom_beyond_those_A": 3.81, "Voronoi_volume_A3": 14.0}, "nearest_atom_to_that_site_now_A": 2.41, "As_to_that_A": 2.52, "over_the_lowest_form_eV": {"r²SCAN": 0.0}}, {"form": "B", "As": {"neighbours_A": {"Ni": [2.36, 2.41, 2.41, 2.42], "Si": [2.75, 2.75, 2.75, 2.76, 2.76, 2.76]}, "next_atom_beyond_those_A": 3.8, "Voronoi_volume_A3": 15.1, "from_the_nearest_Si_site_A": 0.01, "Bader_charge_e": -0.15}, "emptiest_Si_site_before_it_was_emptied": {"neighbours_A": {"Ni": [2.33, 2.33, 2.33, 2.33], "Si": [2.69, 2.69, 2.69, 2.69, 2.69, 2.69]}, "next_atom_beyond_those_A": 3.81, "Voronoi_volume_A3": 14.0}, "nearest_atom_to_that_site_now_A": 2.41, "As_to_that_A": 3.8, "over_the_lowest_form_eV": {"r²SCAN": 0.36}}], "main_hops": [{"hop": 1, "between_forms": ["A", "A"], "atoms_that_move_A": [["As", 2.36]], "As_at_the_top": {"neighbours_A": {"Ni": [2.25, 2.26]}, "next_atom_beyond_those_A": 2.64, "Voronoi_volume_A3": 17.2, "Bader_charge_e": -0.19}, "top_over_its_two_ends_eV": {"r²SCAN": [1.28, 1.28]}, "top_over_the_lowest_form_eV": {"r²SCAN": 1.28}}, {"hop": 2, "between_forms": ["A", "B"], "atoms_that_move_A": [["Si", 2.51]], "Si_at_the_top": {"neighbours_A": {"Ni": [2.13, 2.14]}, "next_atom_beyond_those_A": 2.77, "Voronoi_volume_A3": 17.5, "Bader_charge_e": 0.65}, "top_over_its_two_ends_eV": {"r²SCAN": [1.48, 1.12]}, "top_over_the_lowest_form_eV": {"r²SCAN": 1.48}}], "lowest_route_in_any_direction": {"hops_in_a_repeat": 6, "repeat_A": 3.8, "highest_hop": 2, "migration_barrier_eV": {"r²SCAN": 1.48, "PBEsol": 1.34, "RPBE": 1.29}}}], "at_the_interface": [{"defect": "As in place of Si, with one Si vacancy", "searched": {"PET-MAD": {"starts": 718, "forms": 407, "paths": 261}, "r²SCAN": {"forms": 26, "paths": 10, "further_tops_looked_at": 2}}, "forms": [{"form": "A", "As": {"height_A": -0.67, "neighbours_A": {"Si": [2.33, 2.41, 2.45], "Ni": [2.39]}, "next_atom_beyond_those_A": 3.08, "Voronoi_volume_A3": 19.4, "from_the_nearest_Si_site_A": 0.14, "Bader_charge_e": -0.97}, "emptiest_Si_site_before_it_was_emptied": {"height_A": -2.02, "neighbours_A": {"Ni": [2.28, 2.3, 2.32, 2.53], "Si": [2.42, 2.64, 2.67, 2.79]}, "next_atom_beyond_those_A": 2.99, "Voronoi_volume_A3": 14.7}, "nearest_atom_to_that_site_now_A": 2.18, "As_to_that_A": 2.52, "host_atoms_well_off_their_sites": 4, "over_the_lowest_form_eV": {"r²SCAN": 0.0}}, {"form": "B", "As": {"height_A": -0.72, "neighbours_A": {"Ni": [2.37], "Si": [2.37, 2.4, 2.43]}, "next_atom_beyond_those_A": 3.05, "Voronoi_volume_A3": 20.1, "from_the_nearest_Si_site_A": 0.12, "Bader_charge_e": -0.95}, "emptiest_Si_site_before_it_was_emptied": {"height_A": -2.2, "neighbours_A": {"Ni": [2.31, 2.32, 2.35], "Si": [2.38, 2.62, 2.65, 2.66]}, "next_atom_beyond_those_A": 3.49, "Voronoi_volume_A3": 17.2}, "nearest_atom_to_that_site_now_A": 2.19, "As_to_that_A": 2.28, "host_atoms_well_off_their_sites": 4, "over_the_lowest_form_eV": {"r²SCAN": 0.01}}, {"form": "C", "As": {"height_A": -1.75, "neighbours_A": {"Ni": [2.38, 2.41, 2.42]}, "next_atom_beyond_those_A": 2.8, "Voronoi_volume_A3": 23.2, "from_the_nearest_Si_site_A": 0.32, "Bader_charge_e": -0.12}, "emptiest_Si_site_before_it_was_emptied": {"height_A": -2.08, "neighbours_A": {"Ni": [2.25, 2.3, 2.32, 2.36], "Si": [2.59, 2.66, 2.71, 2.81]}, "next_atom_beyond_those_A": 3.28, "Voronoi_volume_A3": 15.9}, "nearest_atom_to_that_site_now_A": 2.28, "As_to_that_A": 3.97, "over_the_lowest_form_eV": {"r²SCAN": 0.1}}, {"form": "D", "As": {"height_A": -1.95, "neighbours_A": {"Ni": [2.35, 2.37, 2.47], "Si": [2.42, 2.78, 2.8, 2.87]}, "next_atom_beyond_those_A": 3.41, "Voronoi_volume_A3": 18.5, "from_the_nearest_Si_site_A": 0.27, "Bader_charge_e": -0.3}, "emptiest_Si_site_before_it_was_emptied": {"height_A": -2.08, "neighbours_A": {"Ni": [2.25, 2.3, 2.32, 2.36], "Si": [2.59, 2.66, 2.71, 2.81]}, "next_atom_beyond_those_A": 3.28, "Voronoi_volume_A3": 15.9}, "nearest_atom_to_that_site_now_A": 2.29, "As_to_that_A": 3.69, "over_the_lowest_form_eV": {"r²SCAN": 0.51}}, {"form": "E", "As": {"height_A": -1.73, "neighbours_A": {"Ni": [2.34, 2.35, 2.38, 2.56], "Si": [2.69, 2.78, 2.92]}, "next_atom_beyond_those_A": 3.01, "Voronoi_volume_A3": 17.4, "from_the_nearest_Si_site_A": 0.38, "Bader_charge_e": -0.11}, "emptiest_Si_site_before_it_was_emptied": {"height_A": -2.19, "neighbours_A": {"Ni": [2.3, 2.34, 2.36, 2.38], "Si": [2.39, 2.52, 2.57]}, "next_atom_beyond_those_A": 2.9, "Voronoi_volume_A3": 15.4}, "nearest_atom_to_that_site_now_A": 2.3, "As_to_that_A": 3.88, "over_the_lowest_form_eV": {"r²SCAN": 0.78}}, {"form": "F", "As": {"height_A": -1.78, "neighbours_A": {"Ni": [2.34, 2.36, 2.37, 2.58], "Si": [2.64, 2.84, 2.93]}, "next_atom_beyond_those_A": 2.99, "Voronoi_volume_A3": 17.6, "from_the_nearest_Si_site_A": 0.38, "Bader_charge_e": -0.12}, "emptiest_Si_site_before_it_was_emptied": {"height_A": -2.2, "neighbours_A": {"Ni": [2.31, 2.32, 2.35], "Si": [2.38, 2.62, 2.65, 2.66]}, "next_atom_beyond_those_A": 3.49, "Voronoi_volume_A3": 17.2}, "nearest_atom_to_that_site_now_A": 2.32, "As_to_that_A": 3.56, "over_the_lowest_form_eV": {"r²SCAN": 0.97}}, {"form": "G", "As": {"height_A": -1.99, "neighbours_A": {"Ni": [2.34, 2.34, 2.37, 2.39], "Si": [2.65, 2.75, 2.82]}, "next_atom_beyond_those_A": 3.25, "Voronoi_volume_A3": 17.4, "from_the_nearest_Si_site_A": 0.1, "Bader_charge_e": -0.2}, "emptiest_Si_site_before_it_was_emptied": {"height_A": -3.72, "neighbours_A": {"Ni": [2.33, 2.35, 2.35, 2.38, 2.43, 2.47], "Si": [2.71, 2.72, 2.72, 2.79, 2.9]}, "next_atom_beyond_those_A": 3.49, "Voronoi_volume_A3": 13.1}, "nearest_atom_to_that_site_now_A": 2.28, "As_to_that_A": 2.78, "over_the_lowest_form_eV": {"r²SCAN": 1.29}}], "main_hops": [{"hop": 1, "between_forms": ["D", "F"], "atoms_that_move_A": [["As", 3.5]], "As_at_the_top": {"height_A": -1.52, "neighbours_A": {"Ni": [2.24], "Si": [2.36]}, "next_atom_beyond_those_A": 2.8, "Voronoi_volume_A3": 19.3, "Bader_charge_e": -0.22}, "top_over_its_two_ends_eV": {"r²SCAN": [1.65, 1.19]}, "top_over_the_lowest_form_eV": {"r²SCAN": 2.16}}, {"hop": 2, "between_forms": ["G", "E"], "atoms_that_move_A": [["Si", 2.77]], "Si_at_the_top": {"height_A": -3.27, "neighbours_A": {"Ni": [2.13, 2.14, 2.31]}, "next_atom_beyond_those_A": 2.65, "Voronoi_volume_A3": 15.4, "Bader_charge_e": 0.6}, "top_over_its_two_ends_eV": {"r²SCAN": [1.11, 1.62]}, "top_over_the_lowest_form_eV": {"r²SCAN": 2.4}}], "lowest_route_along_[-101]": {"hops_in_a_repeat": 18, "repeat_A": {"[-101]": 1.9, "[1-21]": 9.89}, "highest_hop": 2, "migration_barrier_eV": {"r²SCAN": 2.4, "PBEsol": 2.15, "RPBE": 1.98}}, "lowest_route_along_[1-21]": {"hops_in_a_repeat": 18, "repeat_A": {"[-101]": 1.9, "[1-21]": 9.89}, "highest_hop": 2, "migration_barrier_eV": {"r²SCAN": 2.4, "PBEsol": 2.15, "RPBE": 1.98}}}], "result": {"in the perfect crystal": {"migration_barrier_eV": {"r²SCAN": 1.48, "PBEsol": 1.34, "RPBE": 1.29}}, "along [-101]": {"migration_barrier_eV": {"r²SCAN": 2.4, "PBEsol": 2.15, "RPBE": 1.98}}, "along [1-21]": {"migration_barrier_eV": {"r²SCAN": 2.4, "PBEsol": 2.15, "RPBE": 1.98}}, "segregation_energy_eV_negative_if_bound": {"r²SCAN": -0.41, "PBEsol": -0.45, "RPBE": -0.53}, "easiest_top_over_the_lowest_state_in_the_perfect_crystal_eV": {"r²SCAN": 2.0, "PBEsol": 1.7, "RPBE": 1.44}, "easiest_direction_less_the_perfect_crystal_eV": {"r²SCAN": 0.92, "PBEsol": 0.81, "RPBE": 0.69}, "agreement": "The methods agree on the sign. In r²SCAN, PBEsol and RPBE the migration barrier is higher along the interface. They span 0.23 eV, or 25% of the largest.", "with_the_segregation_energy_counted": {"about": "That difference plus the segregation energy is the change in the activation energy of the flux that this defect carries, while it's dilute and in equilibrium with the perfect crystal. A strongly bound one soon fills its sites, and then gains less. Another defect may carry more.", "easiest_direction_less_the_perfect_crystal_eV": {"r²SCAN": 0.51, "PBEsol": 0.37, "RPBE": 0.15}, "agreement": "The methods agree on the sign. In r²SCAN, PBEsol and RPBE that flux has a higher activation energy along the interface. They span 0.36 eV, or 71% of the largest."}, "log10_rates": {"about": "The common logarithm of (kT/h) exp(−E/kT), per second, with that migration barrier as E. The prefactor is assumed, and entropies and correlation are left out, so it may be off by a few powers of ten. It's for a defect that is already there.", "at_100_C": {"easiest direction": {"r²SCAN": -19.5, "PBEsol": -16.1, "RPBE": -13.9, "spread": 5.6}, "perfect crystal": {"r²SCAN": -7.1, "PBEsol": -5.2, "RPBE": -4.5, "spread": 2.6}}, "at_400_C": {"easiest direction": {"r²SCAN": -4.8, "PBEsol": -2.9, "RPBE": -1.7, "spread": 3.1}, "perfect crystal": {"r²SCAN": 2.1, "PBEsol": 3.1, "RPBE": 3.5, "spread": 1.4}}}}, "structures": {"of": "As in place of Si, with one Si vacancy, at the interface, relaxed in r²SCAN", "cell_A": [[9.52, 3.2978, 0.0], [-7.616, 6.5957, 0.0], [-0.1953, -0.3357, 27.5296]], "interface_at_z_A": 13.76, "symbols": "Ni Ni Ni Ni Ni Ni Ni O O O O O O O O Si Si Si Si Si Si Si Si Si Si Si Si Si Si Si Si Si Si Ni Ni Ni Ni Ni Ni Ni Ni Ni Ni Ni Ni Ni Ni Ni Ni Ni Ni Ni Ni Ni Ni Ni Ni Ni Ni Ni Ni O O O O O O O O O O O O O O O O O O O O O O O O O O O O O O O O O O O O O O O O Ni Ni Si Si Si Si Si Si Si Si Si Si Si Si Si Si Si Si Si Si Si Si Si Si Si Si Si Si Si Si Si Si Si Si Si Si Si Si Si Si Si Si Si Si Si Si Si Si Si Si Si Si Si Si Si Si Si Si Si Si Si Si Si Si Si Si Si Si Si Si Si Si Si Si Si Si As", "lowest_form_A": [[-1.74, 1.22, 26.25], [-3.65, 4.5, 26.31], [2.08, 1.29, 26.14], [0.28, 4.61, 26.12], [-1.82, 7.69, 25.91], [4.02, 4.52, 26.15], [2.06, 7.89, 26.2], [3.27, 1.29, 23.21], [-1.68, 4.64, 23.58], [7.64, 2.52, 23.68], [2.84, 5.8, 23.77], [3.87, 3.5, 24.17], [0.03, 6.48, 23.38], [-0.31, 2.35, 23.74], [-5.04, 5.41, 23.82], [0.15, 2.38, 25.32], [-0.93, 5.78, 24.53], [3.78, 1.88, 24.68], [2.15, 5.79, 25.29], [0.15, 8.96, 25.32], [5.96, 5.67, 25.54], [-5.51, 5.62, 25.4], [-1.65, 3.48, 26.82], [-3.66, 6.7, 26.82], [2.12, 3.44, 26.84], [0.16, 6.78, 26.8], [5.87, 3.31, 26.74], [3.95, 6.72, 26.77], [0.19, 0.18, 26.76], [-4.75, 6.44, 22.61], [-1.24, 3.28, 22.79], [-0.02, 7.9, 22.6], [3.39, 4.51, 22.95], [0.4, 0.48, 1.7], [-1.46, 3.76, 1.72], [-3.41, 7.08, 1.71], [2.31, 3.76, 1.73], [0.38, 7.07, 1.67], [6.11, 3.71, 1.64], [4.22, 7.02, 1.64], [-5.31, 5.92, 4.74], [0.42, 2.65, 4.79], [-1.48, 5.96, 4.76], [4.22, 2.64, 4.77], [2.31, 5.96, 4.75], [0.39, 9.25, 4.74], [6.12, 5.94, 4.74], [-3.29, 4.89, 7.78], [2.32, 1.47, 7.81], [0.45, 4.84, 7.84], [-1.48, 8.12, 7.86], [4.22, 4.73, 7.75], [2.22, 8.18, 7.79], [-1.51, 1.55, 7.8], [-1.53, 3.65, 10.82], [-3.34, 6.99, 10.9], [2.29, 3.73, 10.79], [0.51, 7.1, 10.91], [6.06, 3.73, 10.82], [4.32, 6.96, 11.35], [0.51, 0.36, 10.84], [4.6, 1.95, 14.71], [0.52, 5.13, 14.67], [-0.14, 0.02, 14.6], [5.44, 6.53, 14.64], [2.25, 3.02, 14.68], [-1.94, 6.07, 14.73], [6.87, 4.19, 14.85], [3.04, 7.53, 14.39], [-3.2, 6.87, 16.81], [0.24, 3.04, 16.32], [1.66, 8.22, 16.57], [4.91, 4.68, 16.46], [2.26, 4.82, 16.58], [-0.92, 8.02, 16.16], [-2.4, 2.95, 16.52], [-5.59, 6.11, 16.01], [2.38, 0.86, 18.27], [-0.92, 4.69, 17.92], [7.52, 3.04, 18.04], [3.74, 5.93, 18.44], [3.59, 3.27, 18.23], [0.23, 7.04, 18.35], [-0.99, 2.13, 18.54], [-4.47, 4.92, 18.11], [4.24, 1.54, 20.05], [0.88, 5.07, 19.88], [-0.5, 0.21, 20.16], [-4.19, 3.46, 20.33], [1.74, 2.6, 20.0], [-1.6, 6.11, 19.95], [6.56, 4.46, 20.07], [3.06, 8.05, 19.8], [-3.47, 6.09, 21.68], [-0.36, 3.5, 21.44], [1.29, 8.01, 21.68], [4.61, 4.78, 21.93], [2.13, 4.02, 22.09], [-1.42, 7.96, 21.78], [-2.6, 2.57, 22.3], [-6.12, 6.47, 21.75], [3.93, 4.69, 12.48], [4.22, 7.03, 8.79], [2.3, 1.58, 0.86], [0.43, 4.87, 0.85], [-1.54, 8.12, 0.72], [4.2, 4.81, 0.84], [2.3, 8.17, 0.9], [-1.5, 1.57, 0.92], [-3.37, 4.89, 0.96], [0.42, 2.66, 2.45], [-1.5, 5.97, 2.43], [4.21, 2.66, 2.43], [2.29, 5.97, 2.4], [0.4, 9.26, 2.41], [6.13, 5.93, 2.4], [-5.32, 5.94, 2.4], [-3.4, 7.04, 4.0], [2.32, 3.75, 4.02], [0.41, 7.06, 3.98], [6.11, 3.74, 3.96], [4.21, 7.03, 3.97], [0.4, 0.46, 4.01], [-1.48, 3.76, 4.02], [2.32, 1.5, 5.53], [0.43, 4.86, 5.55], [-1.49, 8.14, 5.54], [4.21, 4.85, 5.5], [2.3, 8.15, 5.52], [-1.51, 1.56, 5.53], [-3.4, 4.84, 5.52], [-1.44, 5.95, 7.09], [4.22, 2.58, 7.1], [2.41, 5.99, 7.17], [0.38, 9.25, 7.08], [6.03, 5.99, 7.16], [-5.3, 5.8, 7.18], [0.42, 2.63, 7.12], [-3.37, 7.01, 8.64], [2.35, 3.7, 8.56], [0.43, 7.05, 8.64], [6.11, 3.74, 8.59], [4.2, 2.59, 11.55], [0.39, 0.43, 8.59], [-1.49, 3.72, 8.59], [0.38, 4.83, 10.18], [-1.44, 8.14, 10.26], [4.26, 5.0, 10.1], [2.54, 8.02, 10.15], [-1.47, 1.46, 10.17], [-3.49, 4.71, 10.15], [2.38, 1.49, 10.15], [-1.41, 5.88, 11.61], [3.73, 3.12, 13.98], [2.21, 5.86, 11.68], [8.01, 2.75, 11.71], [4.18, 6.64, 13.58], [0.47, 2.57, 11.54], [1.31, 4.01, 15.56], [-2.29, 7.39, 15.6], [6.09, 5.41, 15.62], [2.6, 8.76, 15.37], [-4.64, 6.31, 17.3], [-1.02, 3.2, 17.33], [0.22, 8.24, 17.28], [3.62, 4.68, 17.45], [3.0, 2.07, 19.15], [-0.35, 5.71, 19.04], [7.89, 4.11, 19.21], [4.31, 7.24, 19.18], [1.11, 3.8, 20.87], [-2.47, 7.09, 20.88], [5.86, 5.46, 21.15], [2.3, 8.98, 20.87], [-0.89, 5.24, 13.83], [8.1, 3.93, 13.79], [-5.23, 5.9, 11.67], [-1.22, 2.97, 13.09]], "top_of_the_easiest_route_A": [[-1.74, 1.22, 26.25], [-3.65, 4.5, 26.31], [2.08, 1.29, 26.14], [0.28, 4.61, 26.12], [-1.82, 7.69, 25.91], [4.02, 4.52, 26.15], [2.06, 7.89, 26.2], [3.27, 1.29, 23.21], [-1.68, 4.64, 23.58], [7.64, 2.52, 23.68], [2.84, 5.8, 23.77], [3.87, 3.5, 24.17], [0.03, 6.48, 23.38], [-0.31, 2.35, 23.74], [-5.04, 5.41, 23.82], [0.15, 2.38, 25.32], [-0.93, 5.78, 24.53], [3.78, 1.88, 24.68], [2.15, 5.79, 25.29], [0.15, 8.96, 25.32], [5.96, 5.67, 25.54], [-5.51, 5.62, 25.4], [-1.65, 3.48, 26.82], [-3.66, 6.7, 26.82], [2.12, 3.44, 26.84], [0.16, 6.78, 26.8], [5.87, 3.31, 26.74], [3.95, 6.72, 26.77], [0.19, 0.18, 26.76], [-4.75, 6.44, 22.61], [-1.24, 3.28, 22.79], [-0.02, 7.9, 22.6], [3.39, 4.51, 22.95], [0.41, 0.48, 1.69], [-1.48, 3.75, 1.73], [-3.41, 7.08, 1.71], [2.31, 3.77, 1.73], [0.39, 7.06, 1.68], [6.11, 3.71, 1.64], [4.22, 7.02, 1.65], [-5.31, 5.92, 4.74], [0.42, 2.65, 4.76], [-1.47, 5.95, 4.74], [4.23, 2.64, 4.78], [2.34, 5.94, 4.79], [0.4, 9.25, 4.71], [6.1, 5.92, 4.78], [-3.27, 4.93, 7.76], [2.29, 1.5, 7.81], [0.46, 4.87, 7.82], [-1.44, 8.15, 7.84], [4.22, 4.66, 7.89], [2.2, 8.2, 7.78], [-1.49, 1.59, 7.78], [-1.55, 3.7, 10.76], [-3.35, 6.94, 10.78], [2.09, 3.73, 10.91], [0.48, 7.1, 10.89], [6.26, 3.76, 10.85], [4.23, 7.1, 11.46], [0.48, 0.36, 10.83], [4.57, 1.89, 14.41], [0.48, 5.05, 14.58], [-0.16, 0.15, 14.59], [5.33, 6.58, 14.74], [2.33, 3.09, 14.7], [-1.9, 6.09, 14.81], [6.8, 4.18, 14.85], [2.94, 7.59, 14.49], [-3.99, 6.67, 16.14], [0.21, 3.02, 16.28], [0.79, 8.09, 15.98], [4.83, 4.63, 16.42], [2.17, 4.84, 16.61], [-1.74, 7.96, 16.66], [-2.44, 2.91, 16.54], [-6.42, 5.83, 16.64], [2.42, 0.82, 18.32], [-0.95, 4.62, 17.95], [7.41, 3.0, 18.0], [3.74, 5.89, 18.43], [3.54, 3.24, 18.2], [0.17, 7.01, 18.26], [-1.0, 2.05, 18.49], [-4.46, 4.89, 18.11], [4.23, 1.58, 20.08], [0.86, 5.09, 19.88], [-0.45, 0.1, 20.03], [-4.1, 3.38, 20.28], [1.73, 2.61, 20.0], [-1.64, 6.13, 19.92], [6.62, 4.36, 20.13], [3.13, 7.95, 19.88], [-3.48, 6.09, 21.68], [-0.37, 3.5, 21.44], [1.3, 8.01, 21.69], [4.62, 4.77, 21.93], [2.13, 4.03, 22.08], [-1.42, 7.95, 21.77], [-2.59, 2.55, 22.32], [-6.12, 6.47, 21.74], [4.11, 4.76, 12.42], [4.23, 7.13, 8.64], [2.31, 1.58, 0.86], [0.42, 4.87, 0.85], [-1.54, 8.12, 0.73], [4.2, 4.81, 0.84], [2.3, 8.16, 0.9], [-1.51, 1.56, 0.93], [-3.37, 4.89, 0.97], [0.42, 2.66, 2.44], [-1.49, 5.97, 2.42], [4.21, 2.66, 2.44], [2.31, 5.96, 2.43], [0.4, 9.25, 2.39], [6.12, 5.92, 2.42], [-5.32, 5.94, 2.4], [-3.4, 7.04, 4.0], [2.33, 3.75, 4.02], [0.43, 7.05, 3.98], [6.11, 3.74, 3.96], [4.22, 7.03, 3.98], [0.41, 0.46, 4.0], [-1.49, 3.75, 4.03], [2.32, 1.51, 5.53], [0.44, 4.86, 5.54], [-1.48, 8.14, 5.52], [4.22, 4.83, 5.59], [2.3, 8.14, 5.52], [-1.5, 1.56, 5.51], [-3.39, 4.84, 5.5], [-1.42, 5.98, 7.07], [4.22, 2.57, 7.1], [2.48, 5.99, 7.25], [0.39, 9.28, 7.05], [5.97, 6.0, 7.24], [-5.3, 5.82, 7.17], [0.43, 2.65, 7.08], [-3.37, 7.06, 8.57], [2.3, 3.7, 8.63], [0.42, 7.05, 8.64], [6.17, 3.75, 8.6], [4.18, 3.5, 10.49], [0.4, 0.44, 8.58], [-1.47, 3.76, 8.53], [0.32, 4.87, 10.14], [-1.46, 8.14, 10.27], [2.55, 8.03, 10.12], [-1.41, 1.48, 10.12], [-3.6, 4.68, 10.11], [2.37, 1.5, 10.19], [-1.45, 5.94, 11.61], [3.76, 3.22, 13.92], [8.08, 2.71, 11.73], [6.13, 5.88, 11.63], [4.11, 6.78, 13.66], [0.36, 2.53, 11.62], [1.27, 4.01, 15.54], [-2.67, 7.32, 15.5], [6.02, 5.39, 15.63], [2.17, 8.7, 15.41], [-4.99, 6.2, 17.3], [-1.05, 3.14, 17.32], [-0.24, 8.18, 17.23], [3.56, 4.66, 17.43], [2.99, 2.07, 19.17], [-0.38, 5.69, 19.02], [7.88, 4.02, 19.17], [4.35, 7.18, 19.18], [1.1, 3.82, 20.86], [-2.48, 7.1, 20.88], [5.9, 5.4, 21.16], [2.33, 8.93, 20.86], [-0.99, 5.18, 13.83], [8.06, 4.01, 13.77], [-5.21, 6.03, 11.73], [-1.45, 3.01, 13.05], [2.17, 5.88, 11.85]]}, "notes_on_the_results": {"doubts": ["At the interface a lone Si vacancy's lowest form has antisites in r²SCAN. Those weren't sought systematically beside the guest, so the pair may be only metastable, and its values don't compare with that vacancy's."]}, "run_times": ["search for forms and paths on the learned potential PET-MAD (178 atoms): 16,479 s on 16 vCPUs (AMD EPYC).", "r²SCAN relaxations of forms, paths and saddles in the DFT code, 9 runs (178 atoms): 22 to 274 s each on one H100.", "force constants on the learned potential PET-MAD, from which DFT's optimiser starts, 6 runs (178 atoms): 120 to 857 s each on 8 vCPUs (AMD EPYC, Intel Xeon).", "search for forms and paths on the learned potential PET-MAD, 10 runs (95 to 178 atoms): 2 to 1,125 s each on 8 vCPUs (AMD EPYC, Intel Xeon).", "r²SCAN single point, with a search for lower electronic states, in the DFT code, 9 runs (178 atoms): 44 to 54 s each on one H100.", "PBEsol stresses of the perfect crystal, for its lattice, in the DFT code (3 atoms): 6 s on 16 vCPUs (AMD EPYC).", "PBEsol single point, with a search for lower electronic states, in the DFT code, 3 runs (178 atoms): 23 to 26 s each on one H100.", "RPBE stresses of the perfect crystal, for its lattice, in the DFT code (3 atoms): 6 s on 16 vCPUs (AMD EPYC).", "RPBE single point, with a search for lower electronic states, in the DFT code, 3 runs (178 atoms): 25 to 30 s each on one H100.", "r²SCAN single point, with a search for lower electronic states, in the DFT code (179 atoms): 611 s on 16 vCPUs (AMD EPYC).", "PBEsol single point, with a search for lower electronic states, in the DFT code (179 atoms): 1,448 s on 16 vCPUs (Intel Xeon).", "RPBE single point, with a search for lower electronic states, in the DFT code (179 atoms): 402 s on 16 vCPUs (Intel Xeon).", "r²SCAN relaxations of forms, paths and saddles in the DFT code, 4 runs (95 atoms): 189 to 423 s each on 8 vCPUs (AMD EPYC 9755).", "r²SCAN single point, with a search for lower electronic states, in the DFT code, 5 runs (95 to 96 atoms): 578 to 626 s each on 8 vCPUs (AMD EPYC, AMD EPYC 9755).", "PBEsol single point, with a search for lower electronic states, in the DFT code, 3 runs (95 to 96 atoms): 292 to 405 s each on 8 vCPUs (AMD EPYC, AMD EPYC 9755).", "RPBE single point, with a search for lower electronic states, in the DFT code, 3 runs (95 to 96 atoms): 329 to 414 s each on 8 vCPUs (AMD EPYC, AMD EPYC 9755)."]}